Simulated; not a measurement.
{"formula": "C40H24F4N2O8Ru2", "space_group": "P-1", "property": "orbital make-up of the electronic states", "method": {"name": "r²SCAN+rVV10, with Löwdin's projections of the states", "program": "our DFT code", "known_error": "In our tests on 61 crystals, our DFT code and VASP agreed within 0.05 eV on a centre and 1 point on a share nine times in ten, but another choice of orbitals often changes a share by 10 to 60% of itself, and typically moves a centre by 0.1 eV, or by 0.3 for an early metal's d and 0.7 for a metal's p."}, "notes": ["Our DFT code projects the states on free atoms' orbitals, made orthogonal by Löwdin's method, and our own script averages over energy, so counts and shares are approximate.", "A shell's centre is the mean energy of the middle 80% of its filled states, over all its element's atoms, and its marks are the means around their 10% and 90% points. Its count includes its share of the bonds, so a formally empty shell has one too.", "Energies are from the Fermi level, and states are counted down to −12 eV. A shell may have gaps between its marks, so its centre is a mean and needn't be a level. Weight in a distant band can pull a mark far out, and the centre too.", "Densities of states are of both spins, and are converged to about 5%, except beside narrow peaks and in dips. Those at the Fermi level are averaged over about 0.1 eV, so beside a steep edge they take in its tail.", "The rest of the states lies in shells that aren't named, such as most elements' outer s, or in no orbital, as between the atoms. Most metals' empty p shells aren't projected on, so their neighbours' counts and shares take in part of that weight.", "The remaining notes are on the crystal's structure and ground state.", "Without a U, r²SCAN+rVV10 can turn an insulating salt or complex with moments into a metal.", "r²SCAN+rVV10 can give a metal moments that are too large, or that the real one lacks, and can choose the wrong order."], "caution": "Some of these results are doubtful; see the notes after them.", "structure": {"cell": {"a": 9.792, "b": 10.878, "c": 11.201, "alpha": 66.09, "beta": 66.02, "gamma": 65.06}, "sites": [["N", "2i", 0.1503, 0.4681, 0.0149], ["H", "2i", 0.0134, 0.8497, 0.1312], ["H", "2i", 0.1032, 0.4509, 0.5723], ["H", "2i", 0.1468, 0.9167, 0.8153], ["H", "2i", 0.1374, 0.4818, 0.2468], ["H", "2i", 0.253, 0.0704, 0.6677], ["H", "2i", 0.2632, 0.2247, 0.4299], ["H", "2i", 0.2726, 0.1516, 0.1397], ["H", "2i", 0.295, 0.7458, 0.6155], ["H", "2i", 0.3649, 0.3812, 0.6046], ["H", "2i", 0.3024, 0.906, 0.3781], ["H", "2i", 0.3853, 0.3831, 0.8151], ["H", "2i", 0.4327, 0.9218, 0.0827], ["Ru", "2i", 0.3882, 0.482, 0.0097], ["C", "2i", -0.0203, 0.0428, 0.1653], ["C", "2i", 0.0159, 0.5087, 0.1111], ["C", "2i", 0.0233, 0.512, 0.2335], ["C", "2i", 0.0564, 0.1228, 0.1682], ["C", "2i", 0.1108, 0.451, 0.6662], ["C", "2i", 0.0689, 0.9158, 0.1341], ["C", "2i", 0.1358, 0.4567, 0.9049], ["C", "2i", 0.2596, 0.4119, 0.6841], ["C", "2i", 0.2182, 0.0841, 0.1378], ["C", "2i", 0.2324, 0.8723, 0.1043], ["C", "2i", 0.2717, 0.4133, 0.8009], ["C", "2i", 0.306, 0.9571, 0.1058], ["C", "2i", 0.3513, 0.1104, 0.6043], ["C", "2i", 0.3278, 0.7378, 0.0693], ["C", "2i", 0.3572, 0.1966, 0.4727], ["C", "2i", 0.3926, 0.7875, 0.5531], ["C", "2i", 0.3961, 0.8757, 0.4219], ["C", "2i", 0.4754, 0.075, 0.6539], ["C", "2i", 0.4848, 0.2483, 0.3934], ["C", "2i", 0.4893, 0.3399, 0.2531], ["O", "2i", 0.2578, 0.6652, 0.065], ["O", "2i", 0.3809, 0.3604, 0.2058], ["O", "2i", 0.3998, 0.6061, 0.8134], ["O", "2i", 0.476, 0.7009, 0.0452], ["F", "2i", 0.0315, 0.7567, 0.7968], ["F", "2i", 0.4702, -0.0112, 0.7811]], "relaxed_in": "r²SCAN+rVV10", "starting_structure": "a measured one from the Crystallography Open Database"}, "values": {"filled_shells": {"N 2p": {"electrons_per_atom": 3.3, "centre_eV": -5.66, "lower_mark_eV": -9.5, "upper_mark_eV": -2.1}, "H 1s": {"electrons_per_atom": 0.6, "centre_eV": -7.37, "lower_mark_eV": -10.5, "upper_mark_eV": -5.0}, "Ru 4d": {"electrons_per_atom": 6.5, "centre_eV": -2.76, "lower_mark_eV": -7.1, "upper_mark_eV": -0.7}, "C 2p": {"electrons_per_atom": 2.4, "centre_eV": -6.41, "lower_mark_eV": -10.0, "upper_mark_eV": -2.9}, "O 2p": {"electrons_per_atom": 4.6, "centre_eV": -6.02, "lower_mark_eV": -9.7, "upper_mark_eV": -3.5}, "F 2p": {"electrons_per_atom": 5.0, "centre_eV": -7.77, "lower_mark_eV": -10.4, "upper_mark_eV": -5.0}}, "states_at_the_fermi_level_per_eV_per_atom": 0.092, "mean_states_per_eV_per_atom_in_ranges_from_the_fermi_level": {"−1.5 to 0 eV": 0.042, "−0.3 to 0 eV": 0.042, "0 to 0.3 eV": 0.042, "0 to 1.5 eV": 0.049}, "shares_at_the_fermi_level_percent": {"Ru 4d": 62, "C 2p": 14, "O 2p": 13, "N 2p": 9, "the rest": 1}, "states_at_the_fermi_level_per_eV_per_atom_of_its_element": {"N 2p": 0.34, "H 1s": 0.0, "Ru 4d": 2.27, "C 2p": 0.027, "O 2p": 0.12, "F 2p": 0.0}}, "ground_state": {"method": "r²SCAN+rVV10", "program": "our DFT code", "energy_above_hull_meV_per_atom": 269, "magnetic_order": "ferromagnetic", "kind_of_order_is_decided_in_this_method": false}, "notes_on_the_results": {"notes": ["What a shell has below the lowest energy that is counted, as in the 2s bands of N, O and F, is left out, so its count can be short. That limit may run through a band here, so the marks and centres of H 1s and F 2p may depend on it.", "Within 1.5 eV of the Fermi level the density of states, per eV and atom and averaged over about 0.1 eV, is highest (0.22) at the upper end of that range. Unaveraged, it is under 0.002, as in a gap or a very light band, from about −0.66 to −0.06 eV.", "The remaining notes are on the crystal's structure and ground state.", "The crystal's relaxation moved far from the starting structure.", "Its volume ends 5% smaller than in the measured structure from which it began. The calculation leaves out thermal and zero-point expansion.", "The magnetic order is undecided, since the lowest states are too close to rank with confidence.", "The ground state's Fermi level lies less than 0.1 eV above a gap of about 0.6 eV, with 1 electron between them for every 80 atoms, and about 1.0 eV below a gap of about 0.4 eV, with 4 holes between them for every 80 atoms.", "The ground state leaves out spin–orbit coupling, which is strong on Ru, and can change or remove the moments, and with them the order and any gap."]}, "run_times": {"this_property": ["Our DFT code, r²SCAN+rVV10 single point with density of states (80 atoms, 4×4×4 k-mesh, 392-point k-mesh for the density of states, spin-polarised): 17 min on 16 vCPUs (AMD EPYC)."]}}